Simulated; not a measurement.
{"subject": "Segregation of Ta to the coincidence interface of Ru(0001) with Si-terminated 3C-SiC(111)", "series": ["Guests at the coincidence interface of Ru(0001) with Si-terminated 3C-SiC(111), in which the guest changes", "Ta at the interfaces of Ru (hcp), in which the other material or the faces that meet changes"], "method": "Plane-wave PAW r²SCAN, at a cutoff of 450 eV, with no spin–orbit coupling, zero-point energy or entropy. The periodic cell has 156 sites and one guest for every 0.76 nm² of the interface, 9.4 Å from its images. Its size is fixed, and its second interface, whose atoms are held, is 14.8 Å away across the Ru. The learned potential PET-MAD proposed forms at the interface from 19 starts. r²SCAN relaxed 3 of those forms, mostly the likeliest to be lowest. The perfect crystal, in a cell of 96 sites, was searched likewise. The starts had the guest both on sites and in holes, and an atom that it replaces goes to the perfect crystal. A guest beside a vacancy wasn't tried, and a large one may lie lower there. Nor was it tried on the sites of the SiC or inside that, where it may lie lower. Relaxations ran to 0.015 eV/Å, looser than the program's default, on 6 k-points with a Gaussian smearing of 0.25 eV. Each energy is a single point on 31 k-points, at a smearing of 0.15 eV, with a search for lower electronic states, extrapolated to no smearing. In those the program solves a few k-points and interpolates to the rest, which isn't its default, and the search's trials take a coarser mesh. The other cells' meshes are about as dense. The other methods are such single points on r²SCAN's lowest structures, scaled to their own volume of Ru: PBEsol (390 eV, lengths × 0.9954) and RPBE (390 eV, lengths × 1.0116). Neighbours are an element's atoms up to 1.25 times as far as its nearest. A segregation energy is a form's energy less that of the guest's lowest form in the perfect crystal, so a negative one means that the interface binds it. Whether the guest would dissolve or precipitate isn't tested.", "known_errors": "In our tests on 6 cases at interfaces, twice the area moved the lowest segregation energy by 0.04 eV on average (8% of the mean size, and at most 0.11 eV), and the change in the work of separation by 0.07 eV on average (8% of the mean size, and at most 0.18 eV). Harder searches on other potentials found a form over 0.05 eV lower, in the bulk or at the interface, in none of 20 random cases, and on the faces in 4 of 20. None of those tests had a compound wire or SiO2. ", "lab_check": "Too few measurements could be compared to pass or fail our segregation energies at interfaces. Against the only one, a loosely measured enthalpy at Al's interface with Al₂O₃, r²SCAN bound the guest too weakly, by 57% of the measured size.", "clean_interface": {"method": "r²SCAN", "surface_cells_of_wire_and_partner": [4, 3], "angle_between_their_shortest_lattice_vectors_deg": 30.0, "wire_strain_percent": 0, "partner_principal_strains_percent": [1.4, 1.4], "wire_thickness_A": 14.8, "partner_thickness_A": 10.3, "wire_atoms_in_a_full_layer": 12, "wire_atoms_added_at_the_interface": 0, "wires_outer_layers": [{"atoms": 12, "spacing_from_the_partners_first_layer_A": 2.27}], "pairs_across_the_interface": {"Ru-C": {"shortest_A": 2.71}, "Ru-Si": {"shortest_A": 2.44, "within_3.08_A": {"pairs_per_nm2": 23.7, "mean_A": 2.65}}}, "work_of_separation_J_m2": 4.11, "work_of_parting_one_layer_within_the_wire_J_m2": 5.15, "found_by": "learned potentials' searches over translations and the number of the wire's atoms, with the lowest forms relaxed in r²SCAN. The orientation and termination were chosen, and the interface was kept sharp."}, "in_the_perfect_crystal": [{"form": "in place of Ru", "r²SCAN": {"site_without_the_guest": {"neighbours": "12 Ru at a mean 2.67 Å", "Voronoi_volume_A3": 13.5}, "guest_to_neighbours_A": {"Ru": [2.68, 2.68, 2.68, 2.68, 2.68, 2.68, 2.74, 2.74, 2.74, 2.74, 2.74, 2.74]}, "guest_Voronoi_volume_A3": 14.0, "largest_move_of_the_host_A": 0.03, "guest_Bader_charge_e": 1.4, "guest_Hirshfeld_moment_muB": 0.0}, "PBEsol": {"guest_Hirshfeld_moment_muB": 0.0}, "RPBE": {"guest_Hirshfeld_moment_muB": 0.0}}], "at_the_interface": [{"form": "in place of Ru, 1.0 Å from the plane (the roomiest site)", "such_places_per_nm2": 3.95, "r²SCAN": {"site_without_the_guest": {"neighbours": "9 Ru at a mean 2.70 Å, 1 C at a mean 2.71 Å and 3 Si at a mean 2.86 Å", "Voronoi_volume_A3": 14.3}, "guest_to_neighbours_A": {"C": [2.46], "Ru": [2.68, 2.68, 2.68, 2.79, 2.79, 2.79, 2.88, 2.88, 2.88], "Si": [2.77, 2.77, 2.77]}, "guest_Voronoi_volume_A3": 14.7, "largest_move_of_the_host_A": 0.07, "guest_Bader_charge_e": 1.43, "guest_Hirshfeld_moment_muB": 0.0, "segregation_energy_eV": -0.9}, "PBEsol": {"guest_Hirshfeld_moment_muB": 0.0}, "RPBE": {"guest_Hirshfeld_moment_muB": 0.0}}, {"form": "in place of Ru, 3.2 Å from the plane", "such_places_per_nm2": 11.84, "r²SCAN": {"site_without_the_guest": {"neighbours": "12 Ru at a mean 2.66 Å", "Voronoi_volume_A3": 13.4}, "guest_to_neighbours_A": {"Ru": [2.58, 2.63, 2.71, 2.71, 2.71, 2.71, 2.71, 2.72, 2.72, 2.72, 2.73, 2.73]}, "guest_Voronoi_volume_A3": 13.9, "largest_move_of_the_host_A": 0.09, "guest_Bader_charge_e": 1.42, "guest_Hirshfeld_moment_muB": 0.0, "segregation_energy_eV": -0.02}}, {"form": "in place of Ru, 3.2 Å from the plane (the tightest site)", "such_places_per_nm2": 3.95, "r²SCAN": {"site_without_the_guest": {"neighbours": "12 Ru at a mean 2.66 Å", "Voronoi_volume_A3": 13.2}, "guest_to_neighbours_A": {"Ru": [2.58, 2.58, 2.58, 2.71, 2.71, 2.71, 2.73, 2.73, 2.73, 2.73, 2.73, 2.73]}, "guest_Voronoi_volume_A3": 13.7, "largest_move_of_the_host_A": 0.07, "guest_Bader_charge_e": 1.41, "guest_Hirshfeld_moment_muB": 0.0, "segregation_energy_eV": 0.03}}], "lowest_form": {"segregation_energy_eV": {"r²SCAN": -0.9, "PBEsol": -0.94, "RPBE": -0.83}, "agreement": "The methods agree on the sign. In r²SCAN, PBEsol and RPBE the interface binds the guest. They span 0.11 eV, or 12% of the largest."}, "cohesion": {"method": "The cell is parted between its two materials by 13 Å of vacuum, with a dipole correction, and relaxed. The change in the work of separation is the guest's energy on the faces less that in its lowest form at the interface (Rice and Wang's measure), so a positive one strengthens it and a negative one embrittles it. This is ideal brittle parting, with no plasticity, and it matters only as far as the guest gathers there. r²SCAN relaxed 4 of the potential's forms on the faces. The two materials stay joined at the cell's second interface.", "lab_check": "This sort missed its lab check, of the sign of a guest's effect on adhesion. With the guest in the lowest form that counted on either face, r²SCAN (in some cases r²SCAN+rVV10) had the right sign in 12 of 13 cases where it lowers a measured adhesion, and in 6 of 11 where it raises one (3 of 11 before we found values on oxides' faces unsound, and stopped counting them). With the guest kept on the wire's face those were 9 of 13 and 9 of 11. Most of the measurements are loose, and a bare face can be far more reactive than a real one.", "doubts": ["Some of these results are doubtful; see the notes after them."], "with_the_guest_on_the_face_of_the_wire": {"form": "in place of Ru, 2.0 Å beneath the outermost plane of the face of Ru", "r²SCAN": {"site_without_the_guest": {"neighbours": "12 Ru at a mean 2.66 Å", "Voronoi_volume_A3": 13.2}, "guest_to_neighbours_A": {"Ru": [2.59, 2.59, 2.59, 2.72, 2.72, 2.72, 2.72, 2.73, 2.73, 2.73, 2.73, 2.73]}, "guest_Voronoi_volume_A3": 13.8, "largest_move_of_the_host_A": 0.06, "guest_Bader_charge_e": 1.46, "guest_Hirshfeld_moment_muB": 0.0, "change_in_work_function_eV": -0.08, "segregation_energy_eV": -0.4}, "PBEsol": {"guest_Hirshfeld_moment_muB": 0.0}, "RPBE": {"guest_Hirshfeld_moment_muB": 0.0}, "change_in_work_of_separation_eV_per_guest": {"r²SCAN": 0.5, "PBEsol": 0.58, "RPBE": 0.47}, "at_this_coverage": {"r²SCAN": {"J_m2": 0.11, "percent_of_the_clean_work": 2.6}}, "agreement": "The methods agree on the sign. In r²SCAN, PBEsol and RPBE it raises the work of separation of the interface. They span 0.11 eV, or 19% of the largest."}, "with_the_guest_on_the_face_of_the_other_material": {"form": "added, 1.7 Å beyond the outermost plane of the face of SiC", "r²SCAN": {"guest_to_neighbours_A": {"C": [2.38], "Si": [2.48, 2.48, 2.48]}, "largest_move_of_the_host_A": 0.06, "guest_Bader_charge_e": 0.64, "guest_Hirshfeld_moment_muB": 1.49, "change_in_work_function_eV": -1.27, "segregation_energy_eV": 2.14}, "PBEsol": {"guest_Hirshfeld_moment_muB": 1.22}, "RPBE": {"guest_Hirshfeld_moment_muB": 1.41}, "change_in_work_of_separation_eV_per_guest": {"r²SCAN": 3.04, "PBEsol": 2.95, "RPBE": 2.77}, "at_this_coverage": {"r²SCAN": {"J_m2": 0.64, "percent_of_the_clean_work": 15.6}}, "agreement": "The methods agree on the sign. In r²SCAN, PBEsol and RPBE it raises the work of this parting, which isn't the easiest. They span 0.27 eV, or 9% of the largest."}, "notes_on_the_results": {"doubts": ["A form on the SiC that relaxed about 0.9 eV lower than the one given there isn't counted, since in it the guest has sunk into the other material, or displaced one of its atoms.", "In r²SCAN, PBEsol and RPBE, on the faces, the cell without the guest is magnetic, and the guest can change its moments."]}}, "structure": {"about": "The lowest form at the interface, relaxed in r²SCAN, in Å, from the guest outwards. The interface is normal to z.", "cell": [[8.113, 4.684, 0.0], [-8.113, 4.684, 0.0], [0.0, 0.0, 25.065]], "atoms": "Ta 0.00 0.00 0.00; C 0.00 0.00 2.46; Ru -1.33 -2.30 -0.33; Ru -1.32 2.31 -0.33; Ru 2.66 0.00 -0.33; Si -0.96 1.67 2.00; Si -0.96 -1.66 2.00; Si 1.92 -0.01 2.00; Ru 1.39 -2.39 -0.35; Ru -2.77 0.00 -0.35; Ru 1.39 2.40 -0.35; Ru 0.00 -1.55 -2.42; Ru -1.34 0.78 -2.42; Ru 1.35 0.77 -2.42; Ru -2.69 -1.56 -2.40; Ru 2.70 -1.55 -2.40; Ru 0.00 3.11 -2.40; Si 1.77 3.07 1.97; Si -3.54 -0.01 1.97; Si 1.77 -3.07 1.97; C -2.71 1.56 2.69; C 2.71 1.57 2.69; C 0.00 -3.13 2.69; C 0.00 3.13 2.70; C -2.71 -1.56 2.70; C 2.71 -1.57 2.70; Si 0.00 0.00 4.46; Ru 0.00 0.00 -4.51; Ru 4.08 -2.30 -0.34; Ru 4.08 2.31 -0.34; Ru 4.07 0.79 -2.39; Ru -4.06 0.78 -2.41; Si 4.47 -1.61 1.97; Si 4.48 1.61 1.98; Ru -2.70 0.00 -4.53; Ru 1.36 -2.34 -4.53; Ru -1.35 -2.35 -4.53; Ru 1.35 2.35 -4.53; Ru -1.35 2.35 -4.53; Ru 2.72 0.00 -4.53; Ru -5.41 0.00 -0.20; Ru 5.41 0.00 -0.22; C -1.78 0.00 5.13; C 0.90 1.54 5.13; C 0.89 -1.55 5.13; Si -2.71 1.56 4.55; Si 2.71 1.56 4.55; Si 0.00 -3.13 4.55; Si 0.00 3.13 4.55; Si -2.71 -1.56 4.55; Si 2.71 -1.57 4.55; C -5.41 0.00 2.52; C 5.41 0.00 2.52; Ru 5.40 -1.55 -2.39; Ru -5.40 -1.55 -2.41; C -1.81 3.13 5.14; C -1.81 -3.14 5.14; C 3.62 0.00 5.14; Ru 0.01 -4.68 -4.51; Ru -4.05 2.34 -4.51; Ru -4.06 -2.34 -4.51; Ru 0.00 -1.56 -6.66; Ru -1.35 0.79 -6.66; Ru 1.36 0.78 -6.66; C -4.51 1.55 5.15; C -4.52 -1.55 5.15; Si -5.41 0.00 4.48; Si 5.41 0.00 4.48; Ru -5.41 0.00 -4.51; Ru 5.41 0.00 -4.51; Ru -6.75 0.78 -2.41; Ru 6.76 0.77 -2.40; Si -1.79 0.00 7.03; Si 0.90 1.55 7.03; Si 0.90 -1.55 7.03; Ru -2.70 -1.56 -6.64; Ru 2.71 -1.56 -6.64; Ru 0.00 3.12 -6.64; Si 7.27 -0.01 1.97; Ru -1.35 -3.90 -6.66; Ru 1.35 -3.90 -6.66; Ru 4.06 0.78 -6.66; Ru -4.05 0.78 -6.67; C -0.91 1.58 7.64; C -0.91 -1.58 7.64; C 1.82 0.00 7.64; Si -1.81 3.13 7.03; Si -1.81 -3.13 7.03; Si 3.62 0.00 7.03; Ru 8.07 0.00 -0.34; C -3.58 0.00 7.64; C 1.79 3.11 7.64; C 1.80 -3.10 7.64; Si -4.51 1.55 7.03; Si -4.51 -1.55 7.03; Ru 5.41 -1.56 -6.66; Ru -5.41 -1.56 -6.66; Ru 0.00 0.00 -8.77; C -7.19 0.00 5.15; C 4.50 -1.58 7.65; C 4.50 1.58 7.65; Ru -1.35 2.34 -8.80; Ru -1.35 -2.34 -8.80; Ru 2.70 0.00 -8.80; Ru 1.36 -2.34 -8.80; Ru -2.70 0.00 -8.80; Ru 1.35 2.35 -8.80; Si -0.89 -1.55 9.54; Si -0.90 1.55 9.54; Si 1.79 0.00 9.54; Ru -4.05 -2.34 -8.80; Ru 4.06 -2.34 -8.80; C 0.00 0.00 10.02; Si -7.20 0.00 7.03; Si -3.61 0.00 9.54; Si 1.81 -3.13 9.54; Si 1.81 3.13 9.54; Ru -5.41 0.00 -8.79; Ru 5.41 0.00 -8.79; C 7.23 0.00 7.65; C -2.70 1.56 10.19; C 0.00 -3.12 10.19; C 2.71 1.56 10.19; Si 4.51 1.55 9.54; Si 4.52 -1.55 9.54; C -2.70 -1.56 10.23; C 0.00 3.12 10.23; C 2.71 -1.56 10.23; Ru 0.00 -1.57 -10.93; Ru -1.36 0.78 -10.93; Ru 1.36 0.79 -10.93; Ru -2.70 -1.56 -10.92; Ru 2.71 -1.56 -10.92; Ru 0.00 3.12 -10.92; C -5.41 0.00 10.02; C 5.41 0.00 10.02; Ru -2.70 3.11 -10.93; Ru -1.34 -3.89 -10.93; Ru 4.05 0.79 -10.93; Ru -4.05 0.79 -10.93; Ru 1.34 -3.90 -10.93; Ru 2.71 3.11 -10.93; Si 7.20 0.00 9.54; Ru -8.11 0.00 -8.80; Ru 0.00 0.00 12.11; Ru -1.35 -2.34 12.06; Ru -1.35 2.34 12.06; Ru 2.70 0.00 12.06; Ru -2.71 0.00 12.06; Ru 1.35 -2.35 12.06; Ru 1.36 2.35 12.06; Ru -4.05 2.35 12.06; Ru 0.00 -4.68 12.06; Ru 4.06 2.34 12.06; Ru -5.41 0.00 12.11; Ru 5.41 0.00 12.11"}, "run_times": ["relaxations with the learned potential PET-MAD, which propose the guest's sites, 3 runs (96 to 156 atoms): 158 to 176 s each on 16 vCPUs (AMD EPYC, Intel Xeon).", "r²SCAN relaxation, 9 runs (96 to 156 atoms): 79 to 698 s each on 8 vCPUs (AMD EPYC, Intel Xeon).", "r²SCAN single point, with a search for lower electronic states, in the DFT code, 2 runs (96 atoms): 659 to 825 s each on 8 vCPUs (AMD EPYC).", "PBEsol stresses of the perfect crystal, for its lattice, in the DFT code (2 atoms): 13 s on 16 vCPUs (AMD EPYC).", "PBEsol single point, with a search for lower electronic states, in the DFT code, 2 runs (96 atoms): 377 to 379 s each on 8 vCPUs (AMD EPYC, Intel Xeon).", "RPBE stresses of the perfect crystal, for its lattice, in the DFT code (2 atoms): 13 s on 16 vCPUs (AMD EPYC).", "RPBE single point, with a search for lower electronic states, in the DFT code, 2 runs (96 atoms): 413 to 478 s each on 8 vCPUs (AMD EPYC, Intel Xeon).", "r²SCAN single point, with a search for lower electronic states, in the DFT code, 4 runs (156 atoms): 522 to 983 s each on 16 vCPUs (AMD EPYC).", "PBEsol single point, with a search for lower electronic states, in the DFT code, 2 runs (156 atoms): 336 to 613 s each on 16 vCPUs (AMD EPYC, Intel Xeon).", "RPBE single point, with a search for lower electronic states, in the DFT code, 2 runs (156 atoms): 298 to 522 s each on 16 vCPUs (AMD EPYC).", "r²SCAN relaxation (156 atoms): 30 s on one H200.", "r²SCAN relaxation, 5 runs (156 to 157 atoms): 817 to 2,759 s each on 16 vCPUs (AMD EPYC, Intel Xeon).", "r²SCAN single point, with a search for lower electronic states, in the DFT code (156 atoms): 143 s on one H200.", "r²SCAN single point, with a search for lower electronic states, in the DFT code, 3 runs (156 to 157 atoms): 701 to 1,300 s each on 32 vCPUs (AMD EPYC, Intel Xeon).", "PBEsol single point, with a search for lower electronic states, in the DFT code, 3 runs (156 to 157 atoms): 44 to 78 s each on one H100.", "PBEsol single point, with a search for lower electronic states, in the DFT code (156 atoms): 67 s on one H200.", "RPBE single point, with a search for lower electronic states, in the DFT code, 3 runs (156 to 157 atoms): 47 to 70 s each on one H100.", "RPBE single point, with a search for lower electronic states, in the DFT code (156 atoms): 71 s on one H200."]}